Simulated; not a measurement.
{"formula": "CaZrP2", "space_group": "R-3m", "property": "optical response and colour of a metal", "method": {"name": "r²SCAN", "program": "dft", "known_error": "In our tests on 21 metals, its reflectance near 633 nm missed the measured one by 4 percentage points in the median, but by 19 to 28 in copper, TiN and AuAl₂, and in an earlier test by 38 in VN."}, "notes": ["The spectrum is that of independent particles, without local fields or spin–orbit coupling. The free electrons' damping isn't calculated, but taken as 0.1 eV. The transitions between bands are smeared by 0.1 eV, and their lifetimes, which would smooth peaks and dips, are left out.", "A reflectance is a flat surface's at normal incidence, and the colour is that of its mirror reflection in daylight. They and ε are means over polarisations. The film is free-standing and has that mean ε, and the sunlight is AM1.5G. The sphere is far smaller than the wavelength, and a value for a range is a mean over photon energy. The dip is the lowest clear local minimum from 390 to 750 nm, and its place is only rough.", "The lowest plasmon is taken as the first energy at which ε₁ rises through zero with an ε₂ under 2, or under 5 if that zero is sharp. The strongest peak of energy loss can lie far higher. Over 8 eV ε₁ often grazes zero, so the plasmon can be many eV wide, and another zero could have counted. Its energy hasn't been tested against measurement."], "structure": {"cell": {"a": 3.859, "c": 19.819}, "sites": [["Ca", "3a", 0, 0, 0], ["Zr", "3b", 0, 0, 0.5], ["P", "6c", 0, 0, 0.2415]], "relaxed_in": "r²SCAN", "starting_structure": "a calculated one, made by putting other elements into a structure from the Materials Project or the Crystallography Open Database and relaxing it with the learned potential PET-OMat"}, "values": {"unscreened_plasma_energy_of_free_electrons_eV": 2.06, "least_unscreened_plasma_energy_over_polarisations_eV": 1.78, "polarisation_of_plasmon_and_onset": "across c", "lowest_plasmon_eV": 16.93, "interband_onset_eV": null, "reflectance_percent": {"450 nm": 26, "550 nm": 43, "633 nm": 45, "650 nm": 45}, "permittivity_at_633_nm": {"ε1": 3.2, "ε2": 15}, "dip_in_reflectance": {"wavelength_nm": 440, "reflectance_percent": 26}, "interband_ε2": {"0.5 eV": 0.86, "0.75 eV": 0.4, "1 eV": 8.2, "1.25 eV": 21, "1.5 eV": 20, "2 eV": 15, "3 eV": 5.7, "5 eV": 9.7}, "colour_CIELAB": {"L*": 71, "a*": 0, "b*": 19, "C*": 19}, "sunlight_absorbed_by_an_opaque_piece_percent": 59, "daylight_through_a_10_nm_film_percent": 41, "width_of_hyperbolic_range_eV": 0.0, "absorption_of_a_small_sphere_in_water_um2_per_um3": {"400 to 700 nm": 17, "700 to 1350 nm": 4.3}, "mean_interband_ε2_from_800_to_2500_nm": 10}, "ground_state": {"method": "r²SCAN", "program": "dft", "energy_above_hull_meV_per_atom": 0, "magnetic_order": "none"}, "notes_on_the_results": {"notes": ["The free electrons' plasma energy is 2.06 eV (2.2 across c and 1.8 along c). The plasmon is given for light polarised across c, where the crystal conducts best. That polarisation's ε₁ first rises through zero at 0.51 eV, but with an ε₂ of 4.7 that is too damped to count as a plasmon. With such a loss a zero counts only if its width is under a fifth of its energy, and this one's width is 0.10 eV, which depends on the assumed damping. The lowest zero that is sharp, or has little loss, is the plasmon at 16.93 eV.", "Up to 8 eV, the mean ε₂ of the transitions between bands has local peaks of 21 at 1.4 eV and 11 at 4.6 eV. For light polarised across c, the ε₂ of the transitions between bands is already over 1 at 0.3 eV, the lowest energy that is looked at, so no onset is given. But it falls under 1 higher up. Counting only energies below 5 eV, it stays there longest from 0.52 eV, and that stretch ends at 0.80 eV. A clear window, in which it stays under 1 just above the plasmon, is looked for only where the plasmon lies under 5 eV.", "At 633 nm, by axis, ε is 1.8 + 19i across c and 5.9 + 8.6i along c. Depending on the polarisation, it reflects 51% across c and 33% along c, a contrast of 18 points.", "Between 0.5 and 5 eV, a small sphere of it in water absorbs with its most prominent peak at 2.40 eV, where its cross-section for each volume is 24 μm² per μm³ and ε is −0.60 + 7.3i for the polarisation that absorbs most. By 5 eV that cross-section has risen further, to 42. The sphere's plasmon needs ε₁ near −3.5 and a small ε₂.", "From 6.64 eV to 7.05 eV, ε₁ is negative for one polarisation and positive for another, and that is the widest of several such stretches. But to count as hyperbolic it has to be larger in size than ε₂ in both, and no such range is 0.05 eV wide. Within that stretch it comes nearest at 6.92 eV, where ε is −0.98 + 4.5i across c and 0.56 + 7.2i along c."]}, "run_times": {"this_property": ["r²SCAN single point with independent-particle optics (4 atoms, 864 k-points, 35 empty bands): 9.1 min on 4 vCPUs (AMD EPYC)."]}}